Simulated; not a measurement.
{"formula": "Zr3NiRu2Ga3", "space_group": "P-62m", "property": "phonon-limited electrical resistivity", "method": {"name": "An attempt at harmonic phonons and their coupling to the electrons by linear response in r²SCAN, without spin–orbit coupling", "program": "dft", "known_error": "In our tests, several metals that have been made had an imaginary phonon in PBEsol, and of the 48 that didn't, three had one in r²SCAN."}, "values": {"resistivity_300K_microohm_cm": null}, "structure": {"cell": {"a": 7.136, "c": 3.352}, "sites": [["Zr", "3f", 0.3992, 0, 0], ["Ni", "1a", 0, 0, 0], ["Ru", "2d", "1/3", "2/3", 0.5], ["Ga", "3g", 0.7448, 0, 0.5]], "relaxed_in": "r²SCAN", "starting_structure": "a calculated one from the Open Quantum Materials Database"}, "ground_state": {"method": "r²SCAN", "program": "dft", "energy_above_hull_meV_per_atom": 35, "magnetic_order": "none"}, "notes_on_the_results": {"notes": ["No value is given. In r²SCAN it has an imaginary harmonic phonon, of 2.6i meV at q = (0.5, 0, 0.5) in the reciprocal axes of the cell that is given. The crystal may distort, or be held by its atoms' own motion, or the functional may be wrong. A mode this small can also come from too few k-points. In that phonon, Ni has 56% of the atoms' mean square displacement and Ga 42%. That displacement is 57% along c and 43% in the plane of a and b. Of the mean square motion between Ni and its nearest neighbours (Ga), 8% is along the bonds and the rest across them."]}, "run_times": {"this_property": ["r²SCAN single point, 2 runs (9 atoms): 13 s (112 k-points) and 29 s (735 k-points) on 4 vCPUs (Intel Xeon).", "r²SCAN relaxation (9 atoms, 297 k-points, 4 steps): 40 s on 4 vCPUs (Intel Xeon).", "r²SCAN DFPT electron–phonon coupling with its ground state, Boltzmann resistivity and Eliashberg equations, stopped early after an imaginary phonon (9 atoms, 128 k-points, 16-point q-mesh): 2.3 min on 60 vCPUs (Intel Xeon).", "Together these used 2.4 vCPU-hours."]}}